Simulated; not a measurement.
{"formula": "Mg16AuAl12", "space_group": "Cm", "property": "orbital make-up of the electronic states", "method": {"name": "r²SCAN, with Löwdin's projections of the states", "program": "our DFT code", "known_error": "In our tests on 61 crystals, our DFT code and VASP agreed within 0.05 eV on a centre and 1 point on a share nine times in ten, but another choice of orbitals often changes a share by 10 to 60% of itself, and typically moves a centre by 0.1 eV, or by 0.3 for an early metal's d and 0.7 for a metal's p."}, "notes": ["Our DFT code projects the states on free atoms' orbitals, made orthogonal by Löwdin's method, and our own script averages over energy, so counts and shares are approximate.", "A shell's centre is the mean energy of the middle 80% of its filled states, over all its element's atoms, and its marks are the means around their 10% and 90% points. Its count includes its share of the bonds, so a formally empty shell has one too.", "Energies are from the Fermi level, and states are counted down to −12 eV, or −17 for Al 3p. A shell may have gaps between its marks, so its centre is a mean and needn't be a level. Weight in a distant band can pull a mark far out, and the centre too.", "Densities of states are of both spins, and are converged to about 5%, except beside narrow peaks and in dips. Those at the Fermi level are averaged over about 0.1 eV, so beside a steep edge they take in its tail.", "These states are calculated without spin–orbit coupling, which would split Au 5d."], "caution": "Some of these results are doubtful; see the notes after them.", "values": {"filled_shells": {"Au 5d": {"electrons_per_atom": 9.7, "centre_eV": -5.56, "lower_mark_eV": -6.2, "upper_mark_eV": -4.3}, "Al 3p": {"electrons_per_atom": 3.0, "centre_eV": -3.29, "lower_mark_eV": -6.7, "upper_mark_eV": -0.9}}, "states_at_the_fermi_level_per_eV_per_atom": 0.35, "mean_states_per_eV_per_atom_in_ranges_from_the_fermi_level": {"−1.5 to 0 eV": 0.33, "−0.3 to 0 eV": 0.33, "0 to 0.3 eV": 0.32, "0 to 1.5 eV": 0.4}, "shares_at_the_fermi_level_percent": {"Al 3p": 39, "Au 5d": 1, "the rest": 60}, "states_at_the_fermi_level_per_eV_per_atom_of_its_element": {"Au 5d": 0.068, "Al 3p": 0.33}}, "structure": {"cell": {"a": 10.411, "b": 14.578, "c": 9.006, "beta": 124.38}, "sites": [["Mg", "2a", 0, 0, 0], ["Mg", "2a", 0.0085, 0, 0.3516], ["Mg", "2a", 0.3132, 0, 0.0522], ["Mg", "2a", 0.3745, 0, 0.68], ["Mg", "4b", 0.0191, 0.3103, 0.6599], ["Mg", "4b", 0.0463, 0.3692, 0.3574], ["Mg", "4b", 0.2022, 0.2014, 0.0265], ["Mg", "4b", 0.33, 0.3237, 0.3536], ["Mg", "4b", 0.3489, 0.3402, 0.7465], ["Mg", "4b", 0.4467, 0.1547, 0.9472], ["Au", "2a", 0.673, 0, 0.6941], ["Al", "2a", 0.6412, 0, 0.1739], ["Al", "2a", 0.8217, 0, 0.5343], ["Al", "4b", 0.0981, 0.0936, 0.7105], ["Al", "4b", 0.1857, 0.1859, 0.5277], ["Al", "4b", 0.2305, 0.4066, 0.9849], ["Al", "4b", 0.2674, 0.0918, 0.3321], ["Al", "4b", 0.4979, 0.3128, 0.1603]], "relaxed_in": "r²SCAN", "starting_structure": "a calculated one from the Materials Project"}, "ground_state": {"method": "r²SCAN", "program": "our DFT code", "energy_above_hull_meV_per_atom": 14, "magnetic_order": "none"}, "notes_on_the_results": {"notes": ["Within 1.5 eV of the Fermi level the density of states, per eV and atom and averaged over about 0.1 eV, is highest (0.48) at +0.65 eV. Within 1.5 eV of the Fermi level it is lowest (0.23) at −0.50 eV.", "The rest of the states lies in shells that aren't named, such as most elements' outer s, or in no orbital, as between the atoms. At the Fermi level it is so large that the named shells are a poor description. Most metals' empty p shells aren't projected on, so their neighbours' counts and shares take in part of that weight.", "The remaining notes are on the crystal's structure and ground state.", "The crystal's relaxation began in space group P1 with 29 atoms in the primitive cell, and ended within 0.03 Å of the higher symmetry of space group Cm.", "Learned potentials relaxed some other structures of this formula and put them higher, and DFT didn't calculate them, so one may still be lower."]}, "run_times": {"this_property": ["Our DFT code, r²SCAN single point with density of states (29 atoms, 5×5×5 k-mesh, 9×9×9 k-mesh for the density of states): 7.4 min on 16 vCPUs (AMD EPYC)."]}}